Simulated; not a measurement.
{"series": "Exchange of hydroxide, oxide or water for C₂H₆O₂, to give Ta(V) with 1 × ethylene glycol, at a net charge of q", "what_changes": "the net charge q, by protons", "about": "These values are gathered from the members' own records, and the series may have further members that aren't given here. A pair of members is compared in the methods that have both. The methods disagree on it if two put it in opposite orders, each by more than any stated margin, and it's otherwise too close to tell if one is within that margin. Signs are counted likewise. A percentage is null where the mean size is within the margin. Agreement between methods doesn't show that they're right.", "quantities": [{"quantity": "log₁₀ K of exchange, with 12 outer waters", "methods_and_checks": ["Single points in def2-TZVPD and SMD water, with any CCSD(T) in a local approximation (DLPNO) and near its basis limit, on B3LYP-D4's structures and vibrations of the lowest forms that a learned potential proposed, at 25 °C. Any CCSD(T) has ωB97M-V's outer waters. All methods share their arrangements, which scatter by about 6 kJ/mol a solute, so small differences between members may be chance. We found too few measured constants of this sort to check it. As a rough guide, this is the check of our binding constants. Against 553 binding constants that were measured, or follow from measured constants, ωB97M-V's values with 12 outer waters were 2.5 powers of ten off on average (50% of their mean size), with a mean error of +1.8.", "The local approximation can err more for a metal's oxo ions than for other species. On seven such reactions it was within 0.04 eV of canonical CCSD(T) for four, and off by 1.0, 2.2 and 2.3 powers of ten for the rest, the last being for HMnO₄'s pKa with no outer waters, which it puts at −2.0 against the canonical −4.3 (about 50% off)."], "members": [{"member": "q = 0", "note": "[TaO(OH)₃(H₂O)₂] + C₂H₆O₂ ⇌ [Ta(C₂H₄O₂)(OH)₃(H₂O)] + 2 H₂O.", "ωB97M-V": 5.1, "PBE0-D3(BJ)": 6.5, "r²SCAN-D4": 6.1}, {"member": "q = −1", "note": "[TaO(OH)₄(H₂O)]⁻ + C₂H₆O₂ ⇌ [Ta(C₂H₄O₂)(OH)₄]⁻ + 2 H₂O.", "ωB97M-V": 4.8, "PBE0-D3(BJ)": 5.8, "r²SCAN-D4": 5.9}]}, {"quantity": "log₁₀ K of exchange, with no outer waters", "methods_and_checks": ["Single points in def2-TZVPD and SMD water, with any CCSD(T) in a local approximation (DLPNO) and near its basis limit, on B3LYP-D4's structures and vibrations of the lowest forms that a learned potential proposed, at 25 °C. Each species' form was chosen by ωB97M-V, allowing for outer waters, and so needn't be its lowest without them, or in another method. We found too few measured constants of this sort to check it. As a rough guide, this is the check of our binding constants. Against 553 binding constants that were measured, or follow from measured constants, ωB97M-V's values with no outer waters were 9.3 powers of ten off on average (185% of their mean size), with a mean error of +9.3.", "The local approximation can err more for a metal's oxo ions than for other species. On seven such reactions it was within 0.04 eV of canonical CCSD(T) for four, and off by 1.0, 2.2 and 2.3 powers of ten for the rest, the last being for HMnO₄'s pKa with no outer waters, which it puts at −2.0 against the canonical −4.3 (about 50% off)."], "members": [{"member": "q = 0", "note": "[TaO(OH)₃(H₂O)₂] + C₂H₆O₂ ⇌ [Ta(C₂H₄O₂)(OH)₃(H₂O)] + 2 H₂O.", "ωB97M-V": 4.9, "PBE0-D3(BJ)": 5.2, "r²SCAN-D4": 5.5, "LC-ωPBE-D3(BJ)": 5.7}, {"member": "q = −1", "note": "[TaO(OH)₄(H₂O)]⁻ + C₂H₆O₂ ⇌ [Ta(C₂H₄O₂)(OH)₄]⁻ + 2 H₂O.", "ωB97M-V": 4.6, "PBE0-D3(BJ)": 4.7, "r²SCAN-D4": 5.2, "LC-ωPBE-D3(BJ)": 5.2}]}, {"quantity": "the product's shortest bond from the centre to that ligand, in Å", "methods_and_checks": ["B3LYP-D4 in C-PCM water, with no outer waters. Each species' form was chosen by ωB97M-V, allowing for outer waters, and so needn't be its lowest without them, or in another method."], "members": [{"member": "q = 0", "note": "In [Ta(C₂H₄O₂)(OH)₃(H₂O)].", "B3LYP-D4": 1.973}, {"member": "q = −1", "note": "In [Ta(C₂H₄O₂)(OH)₄]⁻.", "B3LYP-D4": 2.005}]}]}